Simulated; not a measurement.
{"formula": "C20H12MnN2O4", "space_group": "C2/c", "property": "electric field gradients and quadrupole couplings", "method": {"name": "r²SCAN+rVV10", "program": "dft", "known_error": "In our tests on 74 crystals, none a known magnet or with a U, 83 quadrupole couplings lay typically 10% from the measured ones, but small ones can be far off, and in four salts with nearly degenerate d orbitals Fe's Mössbauer splittings were mostly 1.6 to 3 times too large."}, "notes": ["The gradients are for atoms at rest. Vzz is the tensor's principal value of largest size. A coupling is the size of eQVzz/h, for the isotope's tabulated quadrupole moment Q (Stone, IAEA, INDC(NDS)-0833, 2021). A site's number counts its element's sites in the structure's order.", "The gradients are those of the magnetic state, whose order, uneven filling of the orbitals or slight distortion can give a site a gradient or an asymmetry that the structure's symmetry forbids. Where it makes a site's atoms differ, the largest is given. An NQR line leaves out the hyperfine field of that order, which would split it.", "Our tests had no ²H, and no ¹⁴N in a molecule. Where water or a CH₃, NH₃ or NH₄ group turns, a measured coupling is an average, and can be far smaller.", "The remaining notes are on the crystal's structure and ground state.", "Without a U, the gap in r²SCAN+rVV10 of a compound with moments on an open d shell can be several times too narrow.", "r²SCAN+rVV10 can choose the wrong magnetic order, or give one to a crystal that really has none."], "caution": "Some of these results are doubtful; see the notes after them.", "structure": {"cell": {"a": 17.295, "b": 10.152, "c": 9.158, "beta": 96.09}, "sites": [["N", "8f", 0.057, 0.2344, 0.3645], ["H", "8f", 0.0571, 0.3132, 0.8402], ["H", "8f", 0.1335, 0.1393, 0.515], ["H", "8f", 0.1566, 0.4398, 1.0037], ["H", "8f", 0.1833, 0.1549, 0.7709], ["H", "8f", 0.2037, 0.3432, 0.6041], ["H", "8f", 0.1937, 0.2115, 0.2335], ["Mn", "4e", 0, 0.0491, 0.25], ["C", "8f", 0.0317, 0.3515, 0.3076], ["C", "8f", 0.0317, 0.4059, 0.8006], ["C", "8f", 0.0646, 0.4733, 0.3574], ["C", "8f", 0.1084, 0.0996, 1.0057], ["C", "8f", 0.1163, 0.2344, 0.4687], ["C", "8f", 0.129, 0.4691, 0.4646], ["C", "8f", 0.155, 0.3493, 0.5198], ["C", "8f", 0.182, 0.1765, 1.0025], ["C", "8f", 0.2131, 0.1978, 0.8698], ["C", "8f", 0.2195, 0.2288, 0.1323], ["O", "8f", 0.0652, 0.0876, 0.8869], ["O", "8f", 0.0959, 0.0519, 0.1283]], "relaxed_in": "r²SCAN+rVV10", "starting_structure": "a measured one from the Crystallography Open Database"}, "values": {"sites": {"N": {"Vzz_1e21_V_per_m2": -7.98, "asymmetry": 0.18, "isotope": "14N", "quadrupole_coupling_size_MHz": 3.94, "highest_NQR_line_MHz": 3.13}, "H1": {"Vzz_1e21_V_per_m2": 2.76, "asymmetry": 0.06, "isotope": "2H", "quadrupole_coupling_size_MHz": 0.191, "highest_NQR_line_MHz": 0.146}, "H2": {"Vzz_1e21_V_per_m2": 2.78, "asymmetry": 0.09, "isotope": "2H", "quadrupole_coupling_size_MHz": 0.192, "highest_NQR_line_MHz": 0.148}, "H3": {"Vzz_1e21_V_per_m2": 2.81, "asymmetry": 0.05, "isotope": "2H", "quadrupole_coupling_size_MHz": 0.194, "highest_NQR_line_MHz": 0.148}, "H4": {"Vzz_1e21_V_per_m2": 2.83, "asymmetry": 0.04, "isotope": "2H", "quadrupole_coupling_size_MHz": 0.196, "highest_NQR_line_MHz": 0.149}, "H5": {"Vzz_1e21_V_per_m2": 2.91, "asymmetry": 0.06, "isotope": "2H", "quadrupole_coupling_size_MHz": 0.201, "highest_NQR_line_MHz": 0.154}, "H6": {"Vzz_1e21_V_per_m2": 2.88, "asymmetry": 0.04, "isotope": "2H", "quadrupole_coupling_size_MHz": 0.199, "highest_NQR_line_MHz": 0.151}, "Mn": {"Vzz_1e21_V_per_m2": -1.78, "asymmetry": 0.21, "Vzz_axis": "towards a neighbouring O", "isotope": "55Mn", "quadrupole_coupling_size_MHz": 14.2, "highest_NQR_line_MHz": 4.23}, "C1": {"Vzz_1e21_V_per_m2": 2.27, "asymmetry": 0.86}, "C2": {"Vzz_1e21_V_per_m2": 3.13, "asymmetry": 0.4}, "C3": {"Vzz_1e21_V_per_m2": 2.98, "asymmetry": 0.13}, "C4": {"Vzz_1e21_V_per_m2": 3.46, "asymmetry": 0.34}, "C5": {"Vzz_1e21_V_per_m2": 3.28, "asymmetry": 0.66}, "C6": {"Vzz_1e21_V_per_m2": 3.85, "asymmetry": 0.14}, "C7": {"Vzz_1e21_V_per_m2": 2.96, "asymmetry": 0.16}, "C8": {"Vzz_1e21_V_per_m2": 2.88, "asymmetry": 0.26}, "C9": {"Vzz_1e21_V_per_m2": 3.31, "asymmetry": 0.05}, "C10": {"Vzz_1e21_V_per_m2": 3.25, "asymmetry": 0.07}, "O1": {"Vzz_1e21_V_per_m2": -13.9, "asymmetry": 0.54, "isotope": "17O", "quadrupole_coupling_size_MHz": 8.58, "highest_NQR_line_MHz": 2.45}, "O2": {"Vzz_1e21_V_per_m2": -13.7, "asymmetry": 0.53, "isotope": "17O", "quadrupole_coupling_size_MHz": 8.46, "highest_NQR_line_MHz": 2.42}}}, "ground_state": {"method": "r²SCAN+rVV10", "program": "dft", "energy_above_hull_meV_per_atom": 189, "magnetic_order": "antiferromagnetic"}, "notes_on_the_results": {"notes": ["Where the asymmetry is near 1, Vzz's sign and axis say little.", "The remaining notes are on the crystal's structure and ground state.", "Its volume ends 6% smaller than in the measured structure from which it began."]}, "run_times": {"this_property": ["r²SCAN+rVV10 single point with electric field gradients, 3 runs (78 atoms, 50 k-points, spin-polarised): 2.9 to 9.6 min each on 16 vCPUs (AMD EPYC), summing to 21 min.", "r²SCAN+rVV10 single point (78 atoms, 50 k-points, spin-polarised): 9.5 min on 16 vCPUs (AMD EPYC).", "Together these used 8.0 vCPU-hours."]}}